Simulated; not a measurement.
{"formula": "MgMnV(PO4)2F2", "space_group": "P-1", "property": "lattice thermal conductivity", "of": {"temperature_K": 300}, "method": {"name": "the phonons' Boltzmann equation with three-phonon, four-phonon and isotope scattering but none by spins, and wave-like tunnelling between branches, on forces from r²SCAN+U", "program": "The DFT code, phono3py 4.13 and FourPhonon 1.3, with our own scripts for the force constants", "known_error": "In our test of r²SCAN near 300 K on 44 crystals that are bonded in three dimensions, it lay typically 13% above single crystals' measured values and 50% above polycrystals', and one in ten was off by a factor of 2. None of those was a metal or a magnet, or held hydrogen."}, "notes": ["The crystal is taken as perfectly ordered, and any mixing of its elements on one kind of site, as in a solid solution, would usually lower the conductivity, and greatly if their masses differ widely.", "The conductivity is a mean over directions, for the perfect lattice as it is at 0 K, whether or not that survives to this temperature.", "The force constants were fitted to the forces in 70 randomly displaced supercells, with Born charges found by perturbation theory with PBEsol+U, on the crystal as relaxed in that, with a U of 3.9 eV on Mn and 2.4 eV on V.", "The forces are those of the antiferromagnetic state that was calculated, at 0 K. Heat that the spins carry is left out, and so is their scattering of phonons. That scattering would lower the lattice's part, above all where the spins are disordered. In our test at 300 K, MnF₂, MnO and MnTe, and NiO and Fe₂O₃ with a U, came out at 0.7 to 1.4 times their measured conductivities, but Cr₂O₃ at 3.4 times.", "The strongest bonds set the cubic forces' share, which says little of a loosely held atom.", "The carriers' medians are weighted by the heat that each mode carries, and that of the free path needn't be the product of the other two. These medians follow whichever modes still carry the heat, so more scattering can raise them.", "Branches are counted from the lowest at each wavevector.", "The phonons' mesh has 567 wavevectors, and a listed mode's share of the heat is that of all its equivalent wavevectors together. The modes nearest Γ also stand for the longer waves that the mesh misses, so their shares, and those of the lowest frequencies, depend on the mesh.", "Tunnelling between branches is in the conductivity, and is left out of the shares of the heat and of the medians.", "An element's sites are numbered in the order in which the structure lists them.", "The heat capacity and the diffusivity too are the vibrations' alone.", "Wavevectors q are in the reciprocal axes of the conventional cell.", "The remaining notes are on the crystal's structure and ground state.", "In our tests on oxides, the gap in r²SCAN with a U missed measured ones by 0.5 eV on average, and was about as often too wide as too narrow.", "r²SCAN+U can choose the wrong magnetic order, or give one to a crystal that really has none."], "caution": "Some of these results are doubtful; see the notes after them.", "structure": {"cell": {"a": 5.205, "b": 5.374, "c": 7.269, "alpha": 69.09, "beta": 70.59, "gamma": 89.32}, "sites": [["Mg", "1a", 0, 0, 0], ["Mn", "1c", 0, 0.5, 0], ["V", "1f", 0.5, 0, 0.5], ["P", "2i", 0.389, 0.6331, 0.2519], ["O", "2i", 0.1764, 0.6901, 0.1443], ["O", "2i", 0.318, 0.2816, 0.9099], ["O", "2i", 0.3466, 0.3351, 0.3884], ["O", "2i", 0.346, 0.8175, 0.3823], ["F", "2i", 0.1693, 0.8909, 0.7505]], "relaxed_in": "r²SCAN+U (U = 1.7 eV on Mn and 1 eV on V)", "starting_structure": "a calculated one from the Materials Project"}, "values": {"conductivity_W_per_m_K": 5.7, "conductivity_by_axis_W_per_m_K": {"a": 4.8, "b": 7.5, "c": 5.6}, "principal_conductivities_W_per_m_K": [4.5, 5.2, 7.5], "isotopically_pure_conductivity_W_per_m_K": 5.8, "conductivity_in_100_nm_grains_W_per_m_K": 4.6, "conductivity_by_axis_within_one_100_nm_grain_W_per_m_K": {"a": 3.9, "b": 6.1, "c": 4.4}, "frequency_below_which_heat_is_carried_in_100_nm_grains_cm-1": {"50%": 105, "90%": 287}, "percent_of_heat_by_the_lowest_three_branches_in_100_nm_grains": 54, "lattice_thermal_diffusivity_mm2_per_s": 2.4, "isochoric_heat_capacity_MJ_per_m3_K": 2.4, "heat_carriers": {"median_free_path_nm": 11, "median_speed_km_per_s": 3.4, "median_lifetime_ps": 3.5, "percent_of_heat_capacity_that_carries_half_the_heat": 2.3}, "frequency_below_which_heat_is_carried_cm-1": {"50%": 86, "90%": 246}, "percent_of_heat_by_frequency_cm-1": {"0 to 50": 20, "50 to 100": 37, "100 to 150": 19, "150 to 200": 10, "200 to 250": 5, "250 to 300": 3, "300 to 350": 2, "over 350": 5}, "percent_of_heat_by_branch": {"1": 21, "2": 23, "3": 18, "4": 6, "5": 4, "6": 3, "7 to 45": 26}, "modes_that_carry_the_most_heat": [{"branch": 3, "at": "q = (0, 0, 1/7)", "equivalent_wavevectors": 2, "frequency_cm-1": 50, "speed_km_per_s": 6.5, "lifetime_ps": 17, "percent_of_heat": 2.0}, {"branch": 3, "at": "q = (0, 1/9, 0)", "equivalent_wavevectors": 2, "frequency_cm-1": 62, "speed_km_per_s": 8.0, "lifetime_ps": 11, "percent_of_heat": 2.0}, {"branch": 3, "at": "q = (0, 1/9, 1/7)", "equivalent_wavevectors": 2, "frequency_cm-1": 74, "speed_km_per_s": 8.3, "lifetime_ps": 8.6, "percent_of_heat": 1.7}, {"branch": 2, "at": "q = (0, 1/9, 0)", "equivalent_wavevectors": 2, "frequency_cm-1": 35, "speed_km_per_s": 4.6, "lifetime_ps": 28, "percent_of_heat": 1.7}, {"branch": 3, "at": "q = (1/9, 0, 0)", "equivalent_wavevectors": 2, "frequency_cm-1": 49, "speed_km_per_s": 5.7, "lifetime_ps": 17, "percent_of_heat": 1.6}, {"branch": 3, "at": "q = (1/9, 0, 1/7)", "equivalent_wavevectors": 2, "frequency_cm-1": 69, "speed_km_per_s": 7.6, "lifetime_ps": 8.1, "percent_of_heat": 1.4}, {"branch": 2, "at": "q = (1/9, 0, 0)", "equivalent_wavevectors": 2, "frequency_cm-1": 35, "speed_km_per_s": 4.5, "lifetime_ps": 23, "percent_of_heat": 1.4}, {"branch": 2, "at": "q = (0, 0, 1/7)", "equivalent_wavevectors": 2, "frequency_cm-1": 34, "speed_km_per_s": 4.6, "lifetime_ps": 22, "percent_of_heat": 1.2}], "heat_capacity_weighted_anharmonic_linewidth_percent_of_frequency": 2.2, "cubic_forces_at_classical_thermal_displacements_percent_of_harmonic": 14, "four_phonon_percent_of_heat_carrying_phonons_scattering": 14, "tunnelling_percent_of_conductivity": 9}, "ground_state": {"method": "r²SCAN+U", "program": "dft", "energy_above_hull_meV_per_atom": 50, "magnetic_order": "antiferromagnetic"}, "notes_on_the_results": {"notes": ["Those differ slightly, which adds to the error of any difference between the runs, and can by itself fail a check.", "The direction of the lowest principal value lies 19° from the normal to b and c.", "The conductivity would be 17% higher without four-phonon scattering, and 1% lower in the relaxation-time approximation.", "Our own correction for the longest sound waves, which phono3py's mesh samples poorly, gives 11% of the conductivity.", "The grains' walls are taken to scatter every phonon. The conductivity in grains includes 0.52 W/(m K) of tunnelling, which was calculated again with the walls' scattering added to the modes' widths. The values by axis within one grain include tunnelling.", "Tunnelling isn't calculated again for the mean values without four-phonon scattering and with one isotope of each element, but is held at 0.52 W/(m K).", "By the fitted force constants, the lowest optical mode at Γ is 97 cm⁻¹, with 91% of its kinetic energy on O (50% on O3 and 39% on O4); and the lowest mode of the waves that double the cell, at q = (1/2, 0, 1/2), is 41 cm⁻¹, with 32% of its kinetic energy on O (11% on O3), 27% on Mn, 20% on V and 11% on F. A mode can be low because its atoms are heavy, so these shares needn't show which atom is held most loosely.", "A separate calculation of its harmonic spectrum, by frozen waves, found no imaginary mode at its own wavevectors."]}, "run_times": {"this_property": ["Drawing of randomly displaced supercells: 5 s on 4 vCPUs (AMD EPYC).", "r²SCAN+U single point, 72 runs (spin-polarised): from 96 s (90 atoms, 16 k-points) to 30 min (150 atoms, 16 k-points) on 16 vCPUs, summing to 7.2 h.", "r²SCAN+U single point, 2 runs (120 atoms, 20 k-points, spin-polarised): 24 to 34 min each on 16 vCPUs (AMD EPYC).", "PBEsol+U single point, 4 runs (30 atoms, spin-polarised): from 9 s (30 k-points) to 33 s (144 k-points) on 16 vCPUs, summing to 83 s.", "PBEsol+U search for the lowest filling of the orbitals (30 atoms, 8 k-points, spin-polarised, light settings): 88 s on 4 vCPUs (AMD EPYC).", "PBEsol+U relaxation (30 atoms, 60 k-points, spin-polarised, 6 steps): 38 s on 16 vCPUs (AMD EPYC).", "PBEsol+U single point with band energies, 3 runs (30 atoms, 105 k-points, spin-polarised): from 24 s (bands at 15 k-points) to 73 s (bands at 226 k-points) on 16 vCPUs, summing to 2.1 min.", "PBEsol+U DFPT permittivity and Born charges with their ground state (30 atoms, 72 k-points, further k-points of its own for the field's response, spin-polarised): 1.9 min on 16 vCPUs (AMD EPYC).", "phono3py and FourPhonon, phonon Boltzmann transport with three-phonon scattering and randomly sampled four-phonon processes, after a fit of force constants to given forces (15 atoms, 567 three-phonon q-points): 9.9 min on 16 vCPUs (AMD EPYC).", "Together these used 135 vCPU-hours."]}}